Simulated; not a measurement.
{"formula": "Hf3Fe8Sn", "space_group": "R3m", "property": "electric field gradients and quadrupole couplings", "method": {"name": "r²SCAN", "program": "dft", "known_error": "In our tests on 74 crystals, none a known magnet or with a U, 83 quadrupole couplings lay typically 10% from the measured ones, but small ones can be far off, and in four salts with nearly degenerate d orbitals Fe's Mössbauer splittings were mostly 1.6 to 3 times too large."}, "notes": ["The gradients are for atoms at rest. Vzz is the tensor's principal value of largest size. A coupling is the size of eQVzz/h, for the isotope's tabulated quadrupole moment Q (Stone, IAEA, INDC(NDS)-0833, 2021). A site's number counts its element's sites in the structure's order.", "Spin–orbit coupling is left out, which can move the gradients at and beside Hf and Sn. In our tests it moved some heavy elements' by next to nothing, and Bi's in Bi₂Se₃ by over half.", "The gradients are those of the magnetic state, whose order, uneven filling of the orbitals or slight distortion can give a site a gradient or an asymmetry that the structure's symmetry forbids. Where it makes a site's atoms differ, the largest is given. An NQR line leaves out the hyperfine field of that order, which would split it.", "The remaining notes are on the crystal's structure and ground state.", "r²SCAN can give a metal moments that are too large, or that the real one lacks, and can choose the wrong order."], "caution": "Some of these results are doubtful; see the notes after them.", "structure": {"cell": {"a": 4.968, "c": 24.328}, "sites": [["Hf", "3a", 0, 0, 0], ["Hf", "3a", 0, 0, 0.1257], ["Hf", "3a", 0, 0, 0.502], ["Fe", "3a", 0, 0, 0.3132], ["Fe", "3a", 0, 0, 0.813], ["Fe", "9b", 0.166, 0.834, 0.3971], ["Fe", "9b", 0.1676, 0.8324, 0.8956], ["Sn", "3a", 0, 0, 0.6268]], "relaxed_in": "r²SCAN", "starting_structure": "a calculated one from the Alexandria database"}, "values": {"sites": {"Hf1": {"Vzz_1e21_V_per_m2": -2.73, "asymmetry": 0.0, "Vzz_axis": "along c (towards a neighbouring Hf)", "isotope": "177Hf", "quadrupole_coupling_size_MHz": 223, "highest_NQR_line_MHz": 47.7}, "Hf2": {"Vzz_1e21_V_per_m2": -1.61, "asymmetry": 0.0, "Vzz_axis": "along c (towards a neighbouring Hf)", "isotope": "177Hf", "quadrupole_coupling_size_MHz": 131, "highest_NQR_line_MHz": 28.1}, "Hf3": {"Vzz_1e21_V_per_m2": 4.67, "asymmetry": 0.0, "Vzz_axis": "along c (towards a neighbouring Sn)", "isotope": "177Hf", "quadrupole_coupling_size_MHz": 381, "highest_NQR_line_MHz": 81.6}, "Fe1": {"Vzz_1e21_V_per_m2": -7.63, "asymmetry": 0.0}, "Fe2": {"Vzz_1e21_V_per_m2": -6.39, "asymmetry": 0.0}, "Fe3": {"Vzz_1e21_V_per_m2": -6.63, "asymmetry": 0.26}, "Fe4": {"Vzz_1e21_V_per_m2": -7.43, "asymmetry": 0.31}, "Sn": {"Vzz_1e21_V_per_m2": null}}}, "ground_state": {"method": "r²SCAN", "program": "dft", "energy_above_hull_meV_per_atom": 0, "magnetic_order": "ferrimagnetic"}, "notes_on_the_results": {"notes": ["In 10²¹ V/m², Vzz comes out as −0.16 (asymmetry 0.00) at Sn. That isn't given as a value, since it changes much with the k-points.", "At Fe1, Fe2, Fe3 and Fe4, a coarser mesh of k-points may change the gradient by up to a quarter, or by 0.04 × 10²¹ V/m² where it is small."]}, "run_times": {"this_property": ["r²SCAN single point with electric field gradients, 2 runs (12 atoms, spin-polarised): 66 s (500 k-points) and 1.9 min (1,323 k-points) on 16 vCPUs (AMD EPYC)."]}}